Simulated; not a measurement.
{"material": "amorphous SiSnO₄ on 4H-SiC", "family": "amorphous insulators on GaN and silicon carbide", "design": {"channel": "4H-SiC", "host": "Si", "guest": "Sn", "share": 0.5, "nitrogen": 0}, "what": "one periodic stack of amorphous SiSnO₄ and 4H-SiC(0001), with two interfaces", "formula": "Sn18C120H24O84Si138", "method": "Quenched from the melt with the learned potential PET-MAD, and partly relaxed in r²SCAN with the channel's inner planes held. The barriers use this stack's line-up, HSE06 edges for the channel, and dielectric-dependent PBE0 edges for the vibrating glass. The channel is two mirrored halves, whose backs are capped with hydrogen and face each other across a gap.", "check_against_measurements": {"summary": "Barriers for holes were compared with 18 photoemission values from three groups, mostly of simple oxides on GaN. A change of insulator within one group's values was 0.63 eV off, against 1.03 eV for predicting no change, but among the metal oxides alone it was hardly better than predicting no change. Barriers for electrons failed the same check (1.6 eV off, no better than no change), and oxynitrides, the interface's own dipole and the other properties are unchecked.", "properties": {"barrier for holes": {"bar": "missed, with an error in a change of 0.63 eV, where 0.5 was allowed and predicting no change gives 1.03", "least_change_taken_as_resolved": "0.65 eV"}}, "failed": {"barrier for electrons": "an error in a change of 1.63 eV, against a bar of 0.50 and 1.60 for predicting no change"}}, "known_limit": "Against 12 measured cases on GaN and SiC, ten of this method's conduction edges were within about 0.8 eV, as often high as low. MgO's was about 3 eV too low, and that of an oxide of Al and Ti 1.5 eV too high. So a change in the barrier for electrons between insulators was no better than predicting none.", "caveats": ["By our own rule, a cell is partly crystallised if its cations' strongest Bragg peak is over half a perfect crystal's. Glassy ones have 0.15 to 0.4 of it, and some lie between.", "The hybrid's gaps of these glasses can miss those of real films by about 2 eV either way. Silica's is 9.9 eV against a measured 8.9 (Afanas'ev and Stesmans, 2000), and MgO's barriers on GaN are 2.3 eV for holes and 0.1 for electrons, against a measured 1.2 and 2.8 (Supardan and colleagues, 2019)."], "against_photoemission": "This very pair wasn't compared. In the check's SiO₂ on 4H-SiC, the insulator's conduction edge over the channel's valence edge is 0.13 eV above one group's measured value, and the barrier for holes is 0.88 eV above one group's measured value. This design may miss by another amount.", "quench_ps": 13.8, "partly_crystallised": false, "strongest_bragg_peak_of_the_cations": 0.237, "barriers_ev": {"electrons": null, "holes": null}, "r2scan_gap_at_one_k_point_ev": 0.015, "largest_force_left_ev_angstrom": 0.174, "structure_from_learned_potential": {"lattice_angstrom": [[9.228, 5.328, 0.0], [-9.228, 5.328, 0.0], [0.0, 0.0, 47.874]], "sites_fractional": [["Si", 0.9997, 0.5053, 0.5712], ["Si", 0.1643, 0.8395, 0.5735], ["Si", 0.9958, 0.9947, 0.5738], ["Si", 0.1674, 0.3379, 0.5731], ["Si", 0.3387, 0.6742, 0.575], ["Si", 0.3327, 0.1687, 0.5725], ["Si", 0.5022, 0.498, 0.5737], ["Si", 0.6643, 0.8415, 0.5744], ["Si", 0.4981, 0.0044, 0.5718], ["Si", 0.6749, 0.3447, 0.572], ["Si", 0.8342, 0.6718, 0.5701], ["Si", 0.8395, 0.1727, 0.5736], ["C", 0.1693, 0.6728, 0.5605], ["C", 0.3306, 0.002, 0.5588], ["C", 0.1641, 0.1674, 0.5602], ["C", 0.3368, 0.504, 0.5604], ["C", 0.4999, 0.8385, 0.5588], ["C", 0.5018, 0.3339, 0.5589], ["C", 0.6649, 0.6707, 0.5601], ["C", 0.8342, 0.0034, 0.5599], ["C", 0.6702, 0.1722, 0.5601], ["C", 0.8367, 0.507, 0.5571], ["C", 0.0008, 0.8355, 0.5577], ["C", 0.0023, 0.3391, 0.5586], ["Si", 0.1676, 0.6683, 0.5207], ["Si", 0.3323, 0.9998, 0.52], ["Si", 0.1656, 0.1665, 0.5207], ["Si", 0.3342, 0.501, 0.5209], ["Si", 0.4999, 0.8338, 0.5203], ["Si", 0.5001, 0.3333, 0.5201], ["Si", 0.6656, 0.6676, 0.5205], ["Si", 0.8334, 0.0005, 0.5207], ["Si", 0.6675, 0.1675, 0.5205], ["Si", 0.8339, 0.501, 0.519], ["Si", 0.0006, 0.8339, 0.5195], ["Si", 0.0004, 0.334, 0.5199], ["C", 0.1667, 0.5, 0.5068], ["C", 0.3333, 0.8333, 0.5068], ["C", 0.1667, 1.0, 0.5068], ["C", 0.3333, 0.3333, 0.5068], ["C", 0.5, 0.6667, 0.5068], ["C", 0.5, 0.1667, 0.5068], ["C", 0.6667, 0.5, 0.5068], ["C", 0.8333, 0.8333, 0.5068], ["C", 0.6667, 1.0, 0.5068], ["C", 0.8333, 0.3333, 0.5068], ["C", 0.0, 0.6667, 0.5068], ["C", 0.0, 0.1667, 0.5068], ["Si", 0.1667, 0.5, 0.4672], ["Si", 0.3333, 0.8333, 0.4672], ["Si", 0.1667, 1.0, 0.4672], ["Si", 0.3333, 0.3333, 0.4672], ["Si", 0.5, 0.6667, 0.4672], ["Si", 0.5, 0.1667, 0.4672], ["Si", 0.6667, 0.5, 0.4672], ["Si", 0.8333, 0.8333, 0.4672], ["Si", 0.6667, 1.0, 0.4672], ["Si", 0.8333, 0.3333, 0.4672], ["Si", 0.0, 0.6667, 0.4672], ["Si", 0.0, 0.1667, 0.4672], ["C", 0.1667, 0.6667, 0.4541], ["C", 0.3333, 0.0, 0.4541], ["C", 0.1667, 0.1667, 0.4541], ["C", 0.3333, 0.5, 0.4541], ["C", 0.5, 0.8333, 0.4541], ["C", 0.5, 0.3333, 0.4541], ["C", 0.6667, 0.6667, 0.4541], ["C", 0.8333, 0.0, 0.4541], ["C", 0.6667, 0.1667, 0.4541], ["C", 0.8333, 0.5, 0.4541], ["C", 0.0, 0.8333, 0.4541], ["C", 0.0, 0.3333, 0.4541], ["Si", 0.1667, 0.6667, 0.4146], ["Si", 0.3333, 0.0, 0.4146], ["Si", 0.1667, 0.1667, 0.4146], ["Si", 0.3333, 0.5, 0.4146], ["Si", 0.5, 0.8333, 0.4146], ["Si", 0.5, 0.3333, 0.4146], ["Si", 0.6667, 0.6667, 0.4146], ["Si", 0.8333, 0.0, 0.4146], ["Si", 0.6667, 0.1667, 0.4146], ["Si", 0.8333, 0.5, 0.4146], ["Si", 0.0, 0.8333, 0.4146], ["Si", 0.0, 0.3333, 0.4146], ["C", 1.0, 0.5, 0.4016], ["C", 0.1667, 0.8333, 0.4016], ["C", 0.0, 0.0, 0.4016], ["C", 0.1667, 0.3333, 0.4016], ["C", 0.3333, 0.6667, 0.4016], ["C", 0.3333, 0.1667, 0.4016], ["C", 0.5, 0.5, 0.4016], ["C", 0.6667, 0.8333, 0.4016], ["C", 0.5, 1.0, 0.4016], ["C", 0.6667, 0.3333, 0.4016], ["C", 0.8333, 0.6667, 0.4016], ["C", 0.8333, 0.1667, 0.4016], ["Si", 1.0, 0.5, 0.362], ["Si", 0.1667, 0.8333, 0.362], ["Si", 0.0, 0.0, 0.362], ["Si", 0.1667, 0.3333, 0.362], ["Si", 0.3333, 0.6667, 0.362], ["Si", 0.3333, 0.1667, 0.362], ["Si", 0.5, 0.5, 0.362], ["Si", 0.6667, 0.8333, 0.362], ["Si", 0.5, 1.0, 0.362], ["Si", 0.6667, 0.3333, 0.362], ["Si", 0.8333, 0.6667, 0.362], ["Si", 0.8333, 0.1667, 0.362], ["C", 0.1667, 0.6667, 0.3489], ["C", 0.3333, 0.0, 0.3489], ["C", 0.1667, 0.1667, 0.3489], ["C", 0.3333, 0.5, 0.3489], ["C", 0.5, 0.8333, 0.3489], ["C", 0.5, 0.3333, 0.3489], ["C", 0.6667, 0.6667, 0.3489], ["C", 0.8333, 0.0, 0.3489], ["C", 0.6667, 0.1667, 0.3489], ["C", 0.8333, 0.5, 0.3489], ["C", 0.0, 0.8333, 0.3489], ["C", 0.0, 0.3333, 0.3489], ["H", 0.1667, 0.6667, 0.3265], ["H", 0.3333, 0.0, 0.3265], ["H", 0.1667, 0.1667, 0.3265], ["H", 0.3333, 0.5, 0.3265], ["H", 0.5, 0.8333, 0.3265], ["H", 0.5, 0.3333, 0.3265], ["H", 0.6667, 0.6667, 0.3265], ["H", 0.8333, 0.0, 0.3265], ["H", 0.6667, 0.1667, 0.3265], ["H", 0.8333, 0.5, 0.3265], ["H", 0.0, 0.8333, 0.3265], ["H", 0.0, 0.3333, 0.3265], ["Si", 0.0018, 0.4992, 0.0014], ["Si", 0.1605, 0.8283, 0.0003], ["Si", 0.0016, 0.0063, 0.9997], ["Si", 0.1673, 0.3366, 0.0006], ["Si", 0.3348, 0.6636, 0.9995], ["Si", 0.3279, 0.1662, 0.9979], ["Si", 0.4978, 0.4979, 0.9995], ["Si", 0.6656, 0.837, 0.9984], ["Si", 0.4929, 0.001, 0.9982], ["Si", 0.6754, 0.3409, 0.9972], ["Si", 0.8342, 0.6756, 0.0008], ["Si", 0.8321, 0.1649, 0.9994], ["C", 0.1683, 0.6662, 0.0134], ["C", 0.3279, 0.9991, 0.0122], ["C", 0.1672, 0.1694, 0.0134], ["C", 0.3342, 0.4999, 0.0144], ["C", 0.4991, 0.8367, 0.0121], ["C", 0.5021, 0.331, 0.0112], ["C", 0.6643, 0.6689, 0.0125], ["C", 0.8323, 0.9997, 0.0131], ["C", 0.6646, 0.1683, 0.0114], ["C", 0.8352, 0.5056, 0.013], ["C", 0.0007, 0.8385, 0.014], ["C", 0.9975, 0.331, 0.0138], ["Si", 0.1673, 0.6666, 0.0525], ["Si", 0.3324, 0.0, 0.0519], ["Si", 0.1671, 0.1671, 0.0524], ["Si", 0.3336, 0.5, 0.0527], ["Si", 0.5, 0.8342, 0.0518], ["Si", 0.5005, 0.3324, 0.0514], ["Si", 0.6659, 0.6673, 0.0521], ["Si", 0.8331, 0.9998, 0.0522], ["Si", 0.6659, 0.167, 0.0515], ["Si", 0.8331, 0.5006, 0.0523], ["Si", 0.0003, 0.8346, 0.0528], ["Si", 0.9995, 0.3325, 0.0527], ["C", 0.1667, 0.5, 0.0656], ["C", 0.3333, 0.8333, 0.0656], ["C", 0.1667, 1.0, 0.0656], ["C", 0.3333, 0.3333, 0.0656], ["C", 0.5, 0.6667, 0.0656], ["C", 0.5, 0.1667, 0.0656], ["C", 0.6667, 0.5, 0.0656], ["C", 0.8333, 0.8333, 0.0656], ["C", 0.6667, 1.0, 0.0656], ["C", 0.8333, 0.3333, 0.0656], ["C", 0.0, 0.6667, 0.0656], ["C", 0.0, 0.1667, 0.0656], ["Si", 0.1667, 0.5, 0.1052], ["Si", 0.3333, 0.8333, 0.1052], ["Si", 0.1667, 1.0, 0.1052], ["Si", 0.3333, 0.3333, 0.1052], ["Si", 0.5, 0.6667, 0.1052], ["Si", 0.5, 0.1667, 0.1052], ["Si", 0.6667, 0.5, 0.1052], ["Si", 0.8333, 0.8333, 0.1052], ["Si", 0.6667, 1.0, 0.1052], ["Si", 0.8333, 0.3333, 0.1052], ["Si", 0.0, 0.6667, 0.1052], ["Si", 0.0, 0.1667, 0.1052], ["C", 0.1667, 0.6667, 0.1184], ["C", 0.3333, 0.0, 0.1184], ["C", 0.1667, 0.1667, 0.1184], ["C", 0.3333, 0.5, 0.1184], ["C", 0.5, 0.8333, 0.1184], ["C", 0.5, 0.3333, 0.1184], ["C", 0.6667, 0.6667, 0.1184], ["C", 0.8333, 0.0, 0.1184], ["C", 0.6667, 0.1667, 0.1184], ["C", 0.8333, 0.5, 0.1184], ["C", 0.0, 0.8333, 0.1184], ["C", 0.0, 0.3333, 0.1184], ["Si", 0.1667, 0.6667, 0.1578], ["Si", 0.3333, 0.0, 0.1578], ["Si", 0.1667, 0.1667, 0.1578], ["Si", 0.3333, 0.5, 0.1578], ["Si", 0.5, 0.8333, 0.1578], ["Si", 0.5, 0.3333, 0.1578], ["Si", 0.6667, 0.6667, 0.1578], ["Si", 0.8333, 0.0, 0.1578], ["Si", 0.6667, 0.1667, 0.1578], ["Si", 0.8333, 0.5, 0.1578], ["Si", 0.0, 0.8333, 0.1578], ["Si", 0.0, 0.3333, 0.1578], ["C", 1.0, 0.5, 0.1708], ["C", 0.1667, 0.8333, 0.1708], ["C", 0.0, 0.0, 0.1708], ["C", 0.1667, 0.3333, 0.1708], ["C", 0.3333, 0.6667, 0.1708], ["C", 0.3333, 0.1667, 0.1708], ["C", 0.5, 0.5, 0.1708], ["C", 0.6667, 0.8333, 0.1708], ["C", 0.5, 1.0, 0.1708], ["C", 0.6667, 0.3333, 0.1708], ["C", 0.8333, 0.6667, 0.1708], ["C", 0.8333, 0.1667, 0.1708], ["Si", 1.0, 0.5, 0.2104], ["Si", 0.1667, 0.8333, 0.2104], ["Si", 0.0, 0.0, 0.2104], ["Si", 0.1667, 0.3333, 0.2104], ["Si", 0.3333, 0.6667, 0.2104], ["Si", 0.3333, 0.1667, 0.2104], ["Si", 0.5, 0.5, 0.2104], ["Si", 0.6667, 0.8333, 0.2104], ["Si", 0.5, 1.0, 0.2104], ["Si", 0.6667, 0.3333, 0.2104], ["Si", 0.8333, 0.6667, 0.2104], ["Si", 0.8333, 0.1667, 0.2104], ["C", 0.1667, 0.6667, 0.2235], ["C", 0.3333, 0.0, 0.2235], ["C", 0.1667, 0.1667, 0.2235], ["C", 0.3333, 0.5, 0.2235], ["C", 0.5, 0.8333, 0.2235], ["C", 0.5, 0.3333, 0.2235], ["C", 0.6667, 0.6667, 0.2235], ["C", 0.8333, 0.0, 0.2235], ["C", 0.6667, 0.1667, 0.2235], ["C", 0.8333, 0.5, 0.2235], ["C", 0.0, 0.8333, 0.2235], ["C", 0.0, 0.3333, 0.2235], ["H", 0.1667, 0.6667, 0.2459], ["H", 0.3333, 0.0, 0.2459], ["H", 0.1667, 0.1667, 0.2459], ["H", 0.3333, 0.5, 0.2459], ["H", 0.5, 0.8333, 0.2459], ["H", 0.5, 0.3333, 0.2459], ["H", 0.6667, 0.6667, 0.2459], ["H", 0.8333, 0.0, 0.2459], ["H", 0.6667, 0.1667, 0.2459], ["H", 0.8333, 0.5, 0.2459], ["H", 0.0, 0.8333, 0.2459], ["H", 0.0, 0.3333, 0.2459], ["O", 0.6563, 0.8578, 0.6074], ["O", 0.3728, 0.5028, 0.7039], ["O", 0.0444, 0.8801, 0.9245], ["O", 0.0632, 0.3522, 0.7237], ["O", 0.8295, 0.1607, 0.9657], ["O", 0.3142, 0.5032, 0.7704], ["Si", 0.5343, 0.4039, 0.6359], ["O", 0.7096, 0.8497, 0.9018], ["O", 0.6469, 0.3694, 0.8025], ["O", 0.0019, 0.0169, 0.9656], ["Si", 0.2896, 0.6973, 0.899], ["O", 0.8873, 0.9748, 0.7939], ["Sn", 0.2846, 0.9225, 0.8027], ["O", 0.3726, 0.7994, 0.8045], ["O", 0.0103, 0.3242, 0.867], ["Si", 0.4746, 0.5491, 0.7825], ["Si", 0.6718, 0.2249, 0.6577], ["O", 0.979, 0.9519, 0.6064], ["Si", 0.4419, 0.9802, 0.9306], ["Sn", 0.2567, 0.5153, 0.7326], ["Sn", 0.8978, 0.3525, 0.8379], ["O", 0.3542, 0.8905, 0.6535], ["O", 0.4968, 0.5805, 0.9142], ["O", 0.9737, 0.8929, 0.655], ["O", 0.9606, 0.8017, 0.8726], ["O", 0.9834, 0.5016, 0.6053], ["O", 0.5596, 0.4969, 0.7612], ["O", 0.7927, 0.5059, 0.8506], ["O", 0.0123, 0.1272, 0.6865], ["Sn", 0.1793, 0.9157, 0.8861], ["O", 0.0383, 0.5508, 0.8254], ["O", 0.9989, 0.4878, 0.9678], ["O", 0.3315, 0.1693, 0.6061], ["O", 0.4573, 0.1174, 0.8019], ["O", 0.6576, 0.9754, 0.8095], ["O", 0.915, 0.2216, 0.8106], ["Sn", 0.9071, 0.9546, 0.8817], ["Si", 0.9708, 0.1827, 0.7162], ["Si", 0.9589, 0.8757, 0.7907], ["O", 0.6577, 0.0735, 0.6507], ["O", 0.3119, 0.1581, 0.9639], ["O", 0.2991, 0.7183, 0.7279], ["Si", 0.8324, 0.5174, 0.6289], ["O", 0.8757, 0.3362, 0.9214], ["Sn", 0.5303, 0.2995, 0.7662], ["O", 0.6025, 0.0427, 0.9175], ["O", 0.4952, 0.004, 0.7151], ["O", 0.1394, 0.9855, 0.7907], ["Sn", 0.743, 0.0046, 0.937], ["Sn", 0.1617, 0.0205, 0.7452], ["O", 0.8516, 0.0068, 0.8475], ["Si", 0.8297, 0.0503, 0.8164], ["O", 0.4039, 0.3875, 0.6544], ["Sn", 0.3372, 0.0424, 0.6358], ["O", 0.5704, 0.7249, 0.7851], ["O", 0.5055, 0.7249, 0.6601], ["Si", 0.8694, 0.4394, 0.9451], ["Si", 0.5605, 0.6982, 0.8901], ["O", 0.6525, 0.2427, 0.7456], ["O", 0.1299, 0.0739, 0.8882], ["Si", 0.076, 0.017, 0.6771], ["Sn", 0.6037, 0.4944, 0.8408], ["O", 0.172, 0.725, 0.8825], ["Si", 0.9828, 0.8124, 0.6258], ["Sn", 0.1555, 0.1075, 0.9355], ["Sn", 0.3417, 0.4953, 0.943], ["O", 0.688, 0.2044, 0.8403], ["Sn", 0.3478, 0.5294, 0.6643], ["O", 0.336, 0.21, 0.748], ["O", 0.9288, 0.0984, 0.9139], ["O", 0.955, 0.83, 0.7575], ["O", 0.3489, 0.8085, 0.9246], ["O", 0.1714, 0.3429, 0.967], ["O", 0.9248, 0.5965, 0.9294], ["O", 0.236, 0.0952, 0.6647], ["O", 0.8308, 0.3678, 0.647], ["O", 0.51, 0.475, 0.6068], ["O", 0.1841, 0.8803, 0.8398], ["Si", 0.6537, 0.1552, 0.718], ["O", 0.7155, 0.3662, 0.963], ["O", 0.4616, 0.4852, 0.8135], ["O", 0.489, 0.2818, 0.8478], ["O", 0.1355, 0.4443, 0.6608], ["O", 0.2087, 0.5358, 0.9131], ["O", 0.6959, 0.5132, 0.6468], ["O", 0.2874, 0.9225, 0.7563], ["O", 0.859, 0.1872, 0.607], ["O", 0.4296, 0.728, 0.8801], ["O", 0.8493, 0.7049, 0.9671], ["O", 0.8483, 0.6749, 0.6043], ["O", 0.3431, 0.0386, 0.9141], ["O", 0.897, 0.7405, 0.8109], ["Si", 0.9878, 0.7465, 0.947], ["Sn", 0.9828, 0.6843, 0.8421], ["O", 0.1487, 0.8566, 0.608], ["O", 0.5284, 0.9105, 0.76], ["O", 0.1327, 0.8031, 0.9665], ["O", 0.4724, 0.0034, 0.9642], ["O", 0.7965, 0.1314, 0.717], ["Sn", 0.8333, 0.8531, 0.7257], ["Si", 0.5321, 0.8513, 0.791], ["Si", 0.3994, 0.8823, 0.7385], ["O", 0.2164, 0.304, 0.9182], ["O", 0.9691, 0.6653, 0.6425], ["O", 0.7074, 0.3891, 0.6045], ["O", 0.5332, 0.2411, 0.6438], ["O", 0.6666, 0.2514, 0.6909], ["O", 0.0665, 0.9313, 0.7073], ["Si", 0.571, 0.2337, 0.8254], ["O", 0.1637, 0.3471, 0.6067], ["O", 0.9922, 0.0794, 0.7394], ["O", 0.6251, 0.657, 0.8633], ["O", 0.4918, 0.4878, 0.9662], ["Sn", 0.0427, 0.3267, 0.9064], ["Sn", 0.5098, 0.8686, 0.6338], ["Sn", 0.0088, 0.3545, 0.6291], ["O", 0.6658, 0.845, 0.9643], ["O", 0.4805, 0.005, 0.6052], ["O", 0.3517, 0.6899, 0.6081], ["O", 0.3384, 0.6508, 0.9663]]}, "structure_after_r2scan": {"lattice_angstrom": [[9.228, 5.328, 0.0], [-9.228, 5.328, 0.0], [0.0, 0.0, 47.874]], "sites_fractional": [["Si", 0.9976, 0.5016, 0.5717], ["Si", 0.1661, 0.8386, 0.5737], ["Si", 0.9965, 0.9929, 0.5741], ["Si", 0.1689, 0.337, 0.5732], ["Si", 0.339, 0.6722, 0.5752], ["Si", 0.3361, 0.1693, 0.5729], ["Si", 0.5039, 0.4995, 0.5735], ["Si", 0.6655, 0.8387, 0.5745], ["Si", 0.4996, 0.0024, 0.5723], ["Si", 0.6707, 0.3409, 0.5721], ["Si", 0.8348, 0.6696, 0.5706], ["Si", 0.8402, 0.1704, 0.5737], ["C", 0.1671, 0.6694, 0.5611], ["C", 0.3316, 0.0007, 0.5592], ["C", 0.1646, 0.1649, 0.5609], ["C", 0.3365, 0.5022, 0.5604], ["C", 0.4992, 0.8358, 0.559], ["C", 0.5008, 0.333, 0.5587], ["C", 0.6662, 0.6697, 0.5601], ["C", 0.8338, 0.0007, 0.56], ["C", 0.6694, 0.17, 0.5605], ["C", 0.8341, 0.5028, 0.5578], ["C", 0.0009, 0.8328, 0.5579], ["C", 0.002, 0.3368, 0.5589], ["Si", 0.1676, 0.6679, 0.5208], ["Si", 0.3329, 0.0001, 0.5201], ["Si", 0.1662, 0.1664, 0.5208], ["Si", 0.3346, 0.5013, 0.5207], ["Si", 0.5004, 0.8338, 0.5202], ["Si", 0.5003, 0.3336, 0.5199], ["Si", 0.6665, 0.6678, 0.5204], ["Si", 0.8338, 0.0004, 0.5206], ["Si", 0.6678, 0.1676, 0.5206], ["Si", 0.8338, 0.5006, 0.5193], ["Si", 0.001, 0.834, 0.5195], ["Si", 0.0007, 0.3341, 0.52], ["C", 0.1667, 0.5, 0.5068], ["C", 0.3333, 0.8333, 0.5068], ["C", 0.1667, 1.0, 0.5068], ["C", 0.3333, 0.3333, 0.5068], ["C", 0.5, 0.6667, 0.5068], ["C", 0.5, 0.1667, 0.5068], ["C", 0.6667, 0.5, 0.5068], ["C", 0.8333, 0.8333, 0.5068], ["C", 0.6667, 1.0, 0.5068], ["C", 0.8333, 0.3333, 0.5068], ["C", 0.0, 0.6667, 0.5068], ["C", 0.0, 0.1667, 0.5068], ["Si", 0.1667, 0.5, 0.4672], ["Si", 0.3333, 0.8333, 0.4672], ["Si", 0.1667, 1.0, 0.4672], ["Si", 0.3333, 0.3333, 0.4672], ["Si", 0.5, 0.6667, 0.4672], ["Si", 0.5, 0.1667, 0.4672], ["Si", 0.6667, 0.5, 0.4672], ["Si", 0.8333, 0.8333, 0.4672], ["Si", 0.6667, 1.0, 0.4672], ["Si", 0.8333, 0.3333, 0.4672], ["Si", 0.0, 0.6667, 0.4672], ["Si", 0.0, 0.1667, 0.4672], ["C", 0.1667, 0.6667, 0.4541], ["C", 0.3333, 0.0, 0.4541], ["C", 0.1667, 0.1667, 0.4541], ["C", 0.3333, 0.5, 0.4541], ["C", 0.5, 0.8333, 0.4541], ["C", 0.5, 0.3333, 0.4541], ["C", 0.6667, 0.6667, 0.4541], ["C", 0.8333, 0.0, 0.4541], ["C", 0.6667, 0.1667, 0.4541], ["C", 0.8333, 0.5, 0.4541], ["C", 0.0, 0.8333, 0.4541], ["C", 0.0, 0.3333, 0.4541], ["Si", 0.1667, 0.6667, 0.4146], ["Si", 0.3333, 0.0, 0.4146], ["Si", 0.1667, 0.1667, 0.4146], ["Si", 0.3333, 0.5, 0.4146], ["Si", 0.5, 0.8333, 0.4146], ["Si", 0.5, 0.3333, 0.4146], ["Si", 0.6667, 0.6667, 0.4146], ["Si", 0.8333, 0.0, 0.4146], ["Si", 0.6667, 0.1667, 0.4146], ["Si", 0.8333, 0.5, 0.4146], ["Si", 0.0, 0.8333, 0.4146], ["Si", 0.0, 0.3333, 0.4146], ["C", 1.0, 0.5, 0.4016], ["C", 0.1667, 0.8333, 0.4016], ["C", 0.0, 0.0, 0.4016], ["C", 0.1667, 0.3333, 0.4016], ["C", 0.3333, 0.6667, 0.4016], ["C", 0.3333, 0.1667, 0.4016], ["C", 0.5, 0.5, 0.4016], ["C", 0.6667, 0.8333, 0.4016], ["C", 0.5, 1.0, 0.4016], ["C", 0.6667, 0.3333, 0.4016], ["C", 0.8333, 0.6667, 0.4016], ["C", 0.8333, 0.1667, 0.4016], ["Si", 1.0, 0.5, 0.362], ["Si", 0.1667, 0.8333, 0.362], ["Si", 0.0, 0.0, 0.362], ["Si", 0.1667, 0.3333, 0.362], ["Si", 0.3333, 0.6667, 0.362], ["Si", 0.3333, 0.1667, 0.362], ["Si", 0.5, 0.5, 0.362], ["Si", 0.6667, 0.8333, 0.362], ["Si", 0.5, 1.0, 0.362], ["Si", 0.6667, 0.3333, 0.362], ["Si", 0.8333, 0.6667, 0.362], ["Si", 0.8333, 0.1667, 0.362], ["C", 0.1667, 0.6667, 0.3489], ["C", 0.3333, 0.0, 0.3489], ["C", 0.1667, 0.1667, 0.3489], ["C", 0.3333, 0.5, 0.3489], ["C", 0.5, 0.8333, 0.3489], ["C", 0.5, 0.3333, 0.3489], ["C", 0.6667, 0.6667, 0.3489], ["C", 0.8333, 0.0, 0.3489], ["C", 0.6667, 0.1667, 0.3489], ["C", 0.8333, 0.5, 0.3489], ["C", 0.0, 0.8333, 0.3489], ["C", 0.0, 0.3333, 0.3489], ["H", 0.1667, 0.6667, 0.3265], ["H", 0.3333, 0.0, 0.3265], ["H", 0.1667, 0.1667, 0.3265], ["H", 0.3333, 0.5, 0.3265], ["H", 0.5, 0.8333, 0.3265], ["H", 0.5, 0.3333, 0.3265], ["H", 0.6667, 0.6667, 0.3265], ["H", 0.8333, 0.0, 0.3265], ["H", 0.6667, 0.1667, 0.3265], ["H", 0.8333, 0.5, 0.3265], ["H", 0.0, 0.8333, 0.3265], ["H", 0.0, 0.3333, 0.3265], ["Si", 0.0008, 0.4956, 0.0014], ["Si", 0.1589, 0.825, 0.0002], ["Si", 0.0033, 0.0037, 0.9993], ["Si", 0.1659, 0.3339, 0.0008], ["Si", 0.3355, 0.6613, 0.9994], ["Si", 0.3297, 0.1648, 0.9983], ["Si", 0.4981, 0.4956, 0.9998], ["Si", 0.6656, 0.8336, 0.9984], ["Si", 0.4915, 0.997, 0.9987], ["Si", 0.6752, 0.3375, 0.9973], ["Si", 0.8334, 0.6718, 0.0009], ["Si", 0.8303, 0.1606, 0.9991], ["C", 0.1676, 0.663, 0.0131], ["C", 0.3264, 0.9955, 0.0123], ["C", 0.1672, 0.1671, 0.0135], ["C", 0.3332, 0.4966, 0.0145], ["C", 0.4986, 0.8335, 0.0122], ["C", 0.5024, 0.3286, 0.0116], ["C", 0.6634, 0.6655, 0.0126], ["C", 0.8325, 0.9965, 0.0128], ["C", 0.6627, 0.1643, 0.0114], ["C", 0.8345, 0.5024, 0.0131], ["C", 0.9995, 0.8351, 0.014], ["C", 0.9952, 0.327, 0.0138], ["Si", 0.1676, 0.6665, 0.0524], ["Si", 0.3322, 0.9995, 0.052], ["Si", 0.1672, 0.167, 0.0524], ["Si", 0.3337, 0.4999, 0.0528], ["Si", 0.5002, 0.8339, 0.0518], ["Si", 0.501, 0.3325, 0.0516], ["Si", 0.6662, 0.6671, 0.0521], ["Si", 0.8337, 0.9996, 0.0521], ["Si", 0.666, 0.1667, 0.0516], ["Si", 0.8333, 0.5005, 0.0523], ["Si", 0.0005, 0.8346, 0.0527], ["Si", 0.9993, 0.3319, 0.0526], ["C", 0.1667, 0.5, 0.0656], ["C", 0.3333, 0.8333, 0.0656], ["C", 0.1667, 1.0, 0.0656], ["C", 0.3333, 0.3333, 0.0656], ["C", 0.5, 0.6667, 0.0656], ["C", 0.5, 0.1667, 0.0656], ["C", 0.6667, 0.5, 0.0656], ["C", 0.8333, 0.8333, 0.0656], ["C", 0.6667, 1.0, 0.0656], ["C", 0.8333, 0.3333, 0.0656], ["C", 0.0, 0.6667, 0.0656], ["C", 0.0, 0.1667, 0.0656], ["Si", 0.1667, 0.5, 0.1052], ["Si", 0.3333, 0.8333, 0.1052], ["Si", 0.1667, 1.0, 0.1052], ["Si", 0.3333, 0.3333, 0.1052], ["Si", 0.5, 0.6667, 0.1052], ["Si", 0.5, 0.1667, 0.1052], ["Si", 0.6667, 0.5, 0.1052], ["Si", 0.8333, 0.8333, 0.1052], ["Si", 0.6667, 1.0, 0.1052], ["Si", 0.8333, 0.3333, 0.1052], ["Si", 0.0, 0.6667, 0.1052], ["Si", 0.0, 0.1667, 0.1052], ["C", 0.1667, 0.6667, 0.1184], ["C", 0.3333, 0.0, 0.1184], ["C", 0.1667, 0.1667, 0.1184], ["C", 0.3333, 0.5, 0.1184], ["C", 0.5, 0.8333, 0.1184], ["C", 0.5, 0.3333, 0.1184], ["C", 0.6667, 0.6667, 0.1184], ["C", 0.8333, 0.0, 0.1184], ["C", 0.6667, 0.1667, 0.1184], ["C", 0.8333, 0.5, 0.1184], ["C", 0.0, 0.8333, 0.1184], ["C", 0.0, 0.3333, 0.1184], ["Si", 0.1667, 0.6667, 0.1578], ["Si", 0.3333, 0.0, 0.1578], ["Si", 0.1667, 0.1667, 0.1578], ["Si", 0.3333, 0.5, 0.1578], ["Si", 0.5, 0.8333, 0.1578], ["Si", 0.5, 0.3333, 0.1578], ["Si", 0.6667, 0.6667, 0.1578], ["Si", 0.8333, 0.0, 0.1578], ["Si", 0.6667, 0.1667, 0.1578], ["Si", 0.8333, 0.5, 0.1578], ["Si", 0.0, 0.8333, 0.1578], ["Si", 0.0, 0.3333, 0.1578], ["C", 1.0, 0.5, 0.1708], ["C", 0.1667, 0.8333, 0.1708], ["C", 0.0, 0.0, 0.1708], ["C", 0.1667, 0.3333, 0.1708], ["C", 0.3333, 0.6667, 0.1708], ["C", 0.3333, 0.1667, 0.1708], ["C", 0.5, 0.5, 0.1708], ["C", 0.6667, 0.8333, 0.1708], ["C", 0.5, 1.0, 0.1708], ["C", 0.6667, 0.3333, 0.1708], ["C", 0.8333, 0.6667, 0.1708], ["C", 0.8333, 0.1667, 0.1708], ["Si", 1.0, 0.5, 0.2104], ["Si", 0.1667, 0.8333, 0.2104], ["Si", 0.0, 0.0, 0.2104], ["Si", 0.1667, 0.3333, 0.2104], ["Si", 0.3333, 0.6667, 0.2104], ["Si", 0.3333, 0.1667, 0.2104], ["Si", 0.5, 0.5, 0.2104], ["Si", 0.6667, 0.8333, 0.2104], ["Si", 0.5, 1.0, 0.2104], ["Si", 0.6667, 0.3333, 0.2104], ["Si", 0.8333, 0.6667, 0.2104], ["Si", 0.8333, 0.1667, 0.2104], ["C", 0.1667, 0.6667, 0.2235], ["C", 0.3333, 0.0, 0.2235], ["C", 0.1667, 0.1667, 0.2235], ["C", 0.3333, 0.5, 0.2235], ["C", 0.5, 0.8333, 0.2235], ["C", 0.5, 0.3333, 0.2235], ["C", 0.6667, 0.6667, 0.2235], ["C", 0.8333, 0.0, 0.2235], ["C", 0.6667, 0.1667, 0.2235], ["C", 0.8333, 0.5, 0.2235], ["C", 0.0, 0.8333, 0.2235], ["C", 0.0, 0.3333, 0.2235], ["H", 0.1667, 0.6667, 0.2459], ["H", 0.3333, 0.0, 0.2459], ["H", 0.1667, 0.1667, 0.2459], ["H", 0.3333, 0.5, 0.2459], ["H", 0.5, 0.8333, 0.2459], ["H", 0.5, 0.3333, 0.2459], ["H", 0.6667, 0.6667, 0.2459], ["H", 0.8333, 0.0, 0.2459], ["H", 0.6667, 0.1667, 0.2459], ["H", 0.8333, 0.5, 0.2459], ["H", 0.0, 0.8333, 0.2459], ["H", 0.0, 0.3333, 0.2459], ["O", 0.6548, 0.8483, 0.6075], ["O", 0.3715, 0.4731, 0.7023], ["O", 0.033, 0.8632, 0.9237], ["O", 0.0618, 0.3258, 0.7258], ["O", 0.8211, 0.1494, 0.9654], ["O", 0.3137, 0.4835, 0.7688], ["Si", 0.5485, 0.3914, 0.6322], ["O", 0.6926, 0.828, 0.9005], ["O", 0.6501, 0.3434, 0.8035], ["O", 0.0105, 0.013, 0.9653], ["Si", 0.2705, 0.6778, 0.9008], ["O", 0.876, 0.924, 0.7935], ["Sn", 0.2845, 0.8991, 0.8043], ["O", 0.3677, 0.7728, 0.8071], ["O", 0.0171, 0.2839, 0.8682], ["Si", 0.4623, 0.511, 0.7835], ["Si", 0.6769, 0.2079, 0.6589], ["O", 0.9788, 0.9455, 0.6066], ["Si", 0.4274, 0.9652, 0.9315], ["Sn", 0.2572, 0.4925, 0.7305], ["Sn", 0.9145, 0.3092, 0.8372], ["O", 0.3605, 0.8855, 0.6546], ["O", 0.4835, 0.5613, 0.9137], ["O", 0.9722, 0.883, 0.6553], ["O", 0.9473, 0.7839, 0.8715], ["O", 0.9704, 0.4881, 0.6061], ["O", 0.5583, 0.47, 0.7627], ["O", 0.7676, 0.4934, 0.8534], ["O", 0.0161, 0.1078, 0.688], ["Sn", 0.163, 0.8943, 0.8844], ["O", 0.0285, 0.5162, 0.8303], ["O", 0.9965, 0.4805, 0.9677], ["O", 0.3522, 0.1752, 0.6066], ["O", 0.4637, 0.0873, 0.8046], ["O", 0.6553, 0.9498, 0.8068], ["O", 0.9228, 0.1823, 0.8086], ["Sn", 0.8936, 0.9351, 0.8818], ["Si", 0.9735, 0.1567, 0.7181], ["Si", 0.9604, 0.8379, 0.7889], ["O", 0.6653, 0.0572, 0.6516], ["O", 0.3195, 0.1569, 0.9644], ["O", 0.2873, 0.6902, 0.7259], ["Si", 0.8395, 0.5121, 0.63], ["O", 0.8751, 0.3238, 0.9213], ["Sn", 0.5368, 0.2757, 0.7674], ["O", 0.5856, 0.0257, 0.9174], ["O", 0.5018, 0.9773, 0.7173], ["O", 0.1387, 0.9568, 0.7909], ["Sn", 0.7297, 0.9927, 0.9367], ["Sn", 0.1686, 0.9948, 0.7454], ["O", 0.8355, 0.9736, 0.8465], ["Si", 0.8241, 0.0101, 0.8142], ["O", 0.4155, 0.3685, 0.6521], ["Sn", 0.3465, 0.0364, 0.6354], ["O", 0.5573, 0.6805, 0.7929], ["O", 0.5001, 0.7069, 0.6603], ["Si", 0.867, 0.4274, 0.9449], ["Si", 0.5412, 0.6783, 0.8893], ["O", 0.6573, 0.2163, 0.7472], ["O", 0.1184, 0.0548, 0.8872], ["Si", 0.0823, 0.0038, 0.6769], ["Sn", 0.5763, 0.4597, 0.842], ["O", 0.1472, 0.6995, 0.8852], ["Si", 0.9858, 0.8063, 0.6259], ["Sn", 0.1663, 0.086, 0.9351], ["Sn", 0.3372, 0.4831, 0.9437], ["O", 0.7025, 0.187, 0.8412], ["Sn", 0.3538, 0.5046, 0.6621], ["O", 0.3414, 0.1829, 0.7502], ["O", 0.911, 0.077, 0.9135], ["O", 0.9648, 0.8009, 0.7555], ["O", 0.3305, 0.794, 0.9257], ["O", 0.1663, 0.3414, 0.9673], ["O", 0.9189, 0.5835, 0.9294], ["O", 0.2392, 0.0836, 0.6637], ["O", 0.8325, 0.3568, 0.6478], ["O", 0.5155, 0.4821, 0.6067], ["O", 0.1769, 0.8508, 0.8409], ["Si", 0.659, 0.1291, 0.7193], ["O", 0.7143, 0.3573, 0.9632], ["O", 0.4323, 0.4215, 0.8125], ["O", 0.4906, 0.2485, 0.8496], ["O", 0.1402, 0.4273, 0.661], ["O", 0.196, 0.5165, 0.915], ["O", 0.7015, 0.5054, 0.6472], ["O", 0.2914, 0.8952, 0.7571], ["O", 0.8599, 0.1801, 0.6072], ["O", 0.4096, 0.7116, 0.8816], ["O", 0.8452, 0.6955, 0.9671], ["O", 0.8528, 0.669, 0.6048], ["O", 0.3238, 0.0227, 0.9158], ["O", 0.9067, 0.6988, 0.8077], ["Si", 0.981, 0.7335, 0.9468], ["Sn", 0.9627, 0.6487, 0.8434], ["O", 0.153, 0.8569, 0.6084], ["O", 0.5116, 0.8451, 0.76], ["O", 0.1277, 0.7981, 0.9663], ["O", 0.466, 0.9913, 0.9647], ["O", 0.799, 0.1021, 0.7194], ["Sn", 0.8489, 0.8247, 0.7223], ["Si", 0.5215, 0.8108, 0.7926], ["Si", 0.3964, 0.8482, 0.7386], ["O", 0.2119, 0.2818, 0.9198], ["O", 0.9761, 0.6611, 0.6431], ["O", 0.6868, 0.3792, 0.6057], ["O", 0.5417, 0.2259, 0.6456], ["O", 0.6756, 0.2282, 0.6925], ["O", 0.0794, 0.9147, 0.7064], ["Si", 0.5799, 0.2104, 0.8268], ["O", 0.1659, 0.3464, 0.6068], ["O", 0.9994, 0.0517, 0.7402], ["O", 0.5844, 0.6254, 0.8613], ["O", 0.4899, 0.4807, 0.9666], ["Sn", 0.0387, 0.3026, 0.9081], ["Sn", 0.5101, 0.8559, 0.6345], ["Sn", 0.0088, 0.3446, 0.6297], ["O", 0.6651, 0.8369, 0.9643], ["O", 0.4818, 0.9964, 0.6058], ["O", 0.3488, 0.6845, 0.6084], ["O", 0.343, 0.6459, 0.9663]]}, "definitions": "The barrier for holes is the channel's valence edge less the insulator's, and that for electrons is the insulator's conduction edge less the channel's. By our own rule, the glass's valence edge passes over one filled level for every 20 anions, which in oxides usually puts it 0.2 to 0.7 eV under the highest, and with nitrogen can put it further. Its conduction edge passes over up to as many empty levels that are spread over fewer than ten atoms.", "notes_on_the_results": {"why_null": "Most of this design's stacks have no gap, so charge can cross their interfaces and pin the line-up. The mean barriers are left null, as are those of each stack with no gap."}, "run_times": ["r²SCAN and HSE06 on the channel's crystal (8 atoms): 8 s on 16 vCPUs (Intel Xeon).", "melt, quench and vibrations of the glass with PET-MAD, 6 runs (114 atoms): 2,376 to 2,597 s each on 4 vCPUs (AMD EPYC).", "r²SCAN relaxation of the glass in the DFT code, 6 runs (114 atoms): 171 to 1,532 s each on 16 vCPUs (AMD EPYC, Intel Xeon).", "levels of the glass in the DFT code, once with HSE06 and twice with dielectric-dependent PBE0, 6 runs (114 atoms): 334 to 746 s each on 16 vCPUs (AMD EPYC, Intel Xeon).", "melt and quench of the insulator on the channel with PET-MAD, 10 runs (288 atoms): 1,012 to 2,187 s each on 16 vCPUs (AMD EPYC, Intel Xeon).", "r²SCAN relaxation of the stack in the DFT code, 10 runs (384 atoms): 265 to 891 s each on 16 vCPUs (AMD EPYC, Intel Xeon)."]}